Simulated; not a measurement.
{"formula": "Rb4Zr6CCl18", "space_group": "C2/m", "property": "band gap", "method": {"name": "HSE06, without phonons or spin–orbit coupling, but for the values that name the coupling", "program": "dft", "known_error": "In our tests on 150 semiconductors to which it gave 1 to 4 eV, HSE06 missed the measured gap by 0.3 eV on average, and was up to about 1 eV too narrow in ionic ones."}, "notes": ["HSE06's band edges were sought on its k-mesh, at points where the ground state's bands lie at or near their edges, and where its own levels pointed to a narrower gap. So a place that symmetry doesn't fix is usually taken from those bands, and is only rough.", "Coordinates of k are in the reciprocal axes of the conventional cell."], "structure": {"cell": {"a": 10.628, "b": 16.841, "c": 9.65, "beta": 115.7}, "sites": [["Rb", "8j", 0.0995, 0.3398, 0.3133], ["Zr", "4i", 0.1165, 0, 0.8473], ["Zr", "8j", 0.1475, 0.0959, 0.1522], ["C", "2a", 0, 0, 0], ["Cl", "4g", 0, 0.2131, 0], ["Cl", "4i", 0.2509, 0, 0.6808], ["Cl", "4i", 0.3293, 0, 0.3351], ["Cl", "8j", 0.0333, 0.1074, 0.3326], ["Cl", "8j", 0.1852, 0.2944, 0.672], ["Cl", "8j", 0.2067, 0.3928, 0.9992]], "relaxed_in": "r²SCAN+rVV10", "starting_structure": "a calculated one from the Materials Project"}, "values": {"band_gap_eV": 1.88, "gap_type": "indirect, but nearly direct", "valence_top_at": "Γ", "conduction_bottom_at": "near k = (0.32, 0.92, −0.4)", "least_direct_gap_eV": 1.9, "least_direct_gap_at": "zone-boundary point k = (0, 1, 0)", "band_gap_with_spin_orbit_eV": 1.88}, "ground_state": {"method": "r²SCAN+rVV10", "program": "dft", "energy_above_hull_meV_per_atom": 0, "band_gap_eV": 1.39, "magnetic_order": "none"}, "notes_on_the_results": {"notes": ["Spin–orbit coupling doesn't change the gap in r²SCAN on this structure, and so is taken not to change HSE06's."]}, "run_times": {"this_property": ["HSE06 single point with band energies (29 atoms, 18 k-points, bands at 5 k-points): 54 s on 32 vCPUs (AMD EPYC).", "r²SCAN single point (29 atoms, 20 k-points): 29 s on 4 vCPUs (AMD EPYC).", "r²SCAN single point (29 atoms, 60 k-points): 17 s on 16 vCPUs (AMD EPYC).", "r²SCAN single point with band energies, 2 runs (29 atoms, 20 k-points): 20 s (bands at 45 k-points) and 21 s (bands at 20 k-points) on 16 vCPUs (AMD EPYC).", "r²SCAN+SOC single point with band energies (29 atoms, 20 k-points, with a search for the band edges over many further k-points): 40 s on 16 vCPUs (AMD EPYC).", "Together these used 57 vCPU-minutes.", "Of these, the runs added for a study of the band edges with spin–orbit coupling (methods run: r²SCAN, r²SCAN+SOC) used 28 vCPU-minutes.", "A calculation may also rest on runs that weren't added for it."]}}